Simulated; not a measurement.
{"formula": "CaZnF4", "space_group": "I4_1/amd", "property": "electric field gradients and quadrupole couplings", "method": {"name": "r²SCAN", "program": "dft", "known_error": "In our tests on 74 crystals, 83 quadrupole couplings of various elements lay typically 10% from the measured ones, and within 25% four times in five, though small ones can be far off."}, "notes": ["The gradients are for atoms at rest. Vzz is the tensor's principal value of largest size. A coupling is the size of eQVzz/h, for the isotope's tabulated quadrupole moment Q (Stone, IAEA, INDC(NDS)-0833, 2021).", "The remaining notes are on the crystal's structure and ground state.", "The gap of a halide in r²SCAN is typically 25 to 35% too narrow, by our tests."], "values": {"sites": {"Ca": {"Vzz_1e21_V_per_m2": 2.24, "asymmetry": 0.0, "isotope": "43Ca", "quadrupole_coupling_size_MHz": 2.21, "highest_NQR_line_MHz": 0.474}, "Zn": {"Vzz_1e21_V_per_m2": -5.95, "asymmetry": 0.0, "Vzz_axis": "along c", "isotope": "67Zn", "quadrupole_coupling_size_MHz": 17.6, "highest_NQR_line_MHz": 5.27}, "F": {"Vzz_1e21_V_per_m2": 6.76, "asymmetry": 0.33}}}, "structure": {"origin_choice": 2, "cell": {"a": 7.161, "c": 6.854}, "sites": [["Ca", "4a", 0, 0.75, 0.125], ["Zn", "4b", 0, 0.25, 0.375], ["F", "16h", 0, 0.0639, 0.1788]], "relaxed_in": "r²SCAN", "starting_structure": "a calculated one from the Alexandria database"}, "ground_state": {"method": "r²SCAN", "program": "dft", "energy_above_hull_meV_per_atom": 79, "magnetic_order": "none"}, "notes_on_the_results": {"notes": ["The remaining notes are on the crystal's structure and ground state.", "Another structure of this formula, a measured one (COD 1529060) in space group I4_1/a, lies 66 meV per atom below the crystal."]}, "run_times": {"this_property": ["r²SCAN single point with electric field gradients (12 atoms, 6×6×6 k-mesh): 9 s on 4 vCPUs (AMD EPYC)."]}}